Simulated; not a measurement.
{"formula": "C10H10N2O3", "space_group": "P-1", "property": "relaxed structure and formation energy", "method": {"name": "r²SCAN+rVV10", "program": "dft", "known_error": "On molecular and organic crystals with hydrogen in our tests, none with a Hubbard U, it put 14 formation energies 0.1 eV per atom below their measured enthalpies, and made volumes 5% too small, on average. Its competing phases and elements may have used any of our builds. Put on one zero, their energies agreed within 0.13 meV per atom in nine of ten, but about one magnetic run in fifty ended in another state."}, "notes": ["The hull is built from a list of measured and predicted phases of these elements, in the same method. Most of those were relaxed by a learned potential and then loosely by DFT, which in a few left the potential's cell as it was.", "The formation energy leaves out zero-point energy, which matters with so much hydrogen, and in our tests those of compounds rich in N–H bonds lay 0.06 to 0.19 eV per atom below their measured enthalpies.", "The cohesive energy is relative to free atoms, and not to free molecules.", "An organic compound can lie far above the hull and still keep, since its bonds change only over high barriers.", "The groups are judged by their atoms' distances, and leave out bonds to metals.", "A label such as C1 counts that element's sites, in the structure's order.", "The formation energy is relative to graphite, H₂ molecules, O₂ molecules and N₂ molecules.", "Our list of phases has no other structure of this formula, so none was compared.", "In a crystal of molecules, the gap in r²SCAN+rVV10 was typically 35 to 45% narrower than by G₀W₀ in our tests."], "values": {"formation_energy_eV_per_atom": -0.343, "energy_above_hull_meV_per_atom": 137, "cohesive_energy_eV_per_atom": 5.09, "band_gap_eV": 2.39, "gap_is_direct": false, "least_direct_gap_eV": 2.54, "density_g_per_cm3": 1.63, "volume_Å3_per_atom": 8.41, "magnetic_order": "none", "covalent_groups_of_non_metals_per_formula_unit": {"C10H8N2O2": 1, "H2O": 1}, "dimensions_of_bonding": 0, "is_polar": false, "nearest_neighbours_Å": {"H–O": 0.98, "H–N": 1.02, "C–H": 1.08, "C–O": 1.25, "C–N": 1.33, "C–C": 1.37}, "neighbours": {"C1": "3 C (1 at 1.41, 1 at 1.42 and 1 at 1.44 Å)", "C2, C4 and C5": "1 N at 1.33 to 1.37 Å and 2 C at 1.37 to 1.52 Å", "C3, C7, C8, C9 and C10": "1 H at 1.08 Å and 2 C at 1.37 to 1.41 Å (C–C–C 120 to 121°)", "C6": "2 O at 1.25 Å (128° apart) and 1 C at 1.52 Å", "H1, H5, H6, H8 and H10": "1 C at 1.08 Å", "H2, H4 and H9": "1 N at 1.02 to 1.04 Å, facing 1 O at 1.80 to 1.95 Å (N–H···O 153 to 167°)", "H3 and H7": "1 O at 0.98 Å, facing 1 O at 1.82 to 1.91 Å (O–H···O 167 to 168°)", "O1 and O3": "1 C at 1.25 Å", "O2": "2 H at 0.98 Å (104° apart)", "N1": "1 H at 1.04 Å and 2 C at 1.34 and 1.37 Å (C–N–C 122°)", "N2": "2 H at 1.02 Å (115° apart) and 1 C at 1.33 Å"}, "lowest_mixture_of_other_formulas": [{"formula": "C", "share_of_atoms": 0.38}, {"formula": "(NH4)2CO3·H2O", "space_group": "Pnma", "share_of_atoms": 0.34, "formation_energy_eV_per_atom": -0.855, "structure_is_from": "OQMD"}, {"formula": "NH3·H2O", "space_group": "Pbca", "share_of_atoms": 0.28, "formation_energy_eV_per_atom": -0.675}], "energy_above_that_mixture_meV_per_atom": 137}, "structure": {"cell": {"a": 7.445, "b": 7.213, "c": 8.632, "alpha": 65.92, "beta": 86.34, "gamma": 83.4}, "sites": [["C", "2i", 0.0099, 0.2261, 0.1986], ["C", "2i", 0.1044, 0.2054, 0.058], ["C", "2i", 0.107, 0.185, 0.3455], ["C", "2i", 0.1622, 0.6896, 0.1033], ["C", "2i", 0.1801, 0.7055, 0.817], ["C", "2i", 0.2483, 0.6454, 0.2712], ["C", "2i", 0.2614, 0.6679, 0.9712], ["C", "2i", 0.2889, 0.1211, 0.3534], ["C", "2i", 0.29, 0.1398, 0.0677], ["C", "2i", 0.3797, 0.0961, 0.215], ["H", "2i", 0.0396, 0.2043, 0.4537], ["H", "2i", 0.0911, 0.2481, 0.8064], ["H", "2i", 0.2109, 0.388, 0.5604], ["H", "2i", 0.2198, 0.6909, 0.5829], ["H", "2i", 0.3602, 0.0927, 0.4674], ["H", "2i", 0.3597, 0.1263, 0.9582], ["H", "2i", 0.3864, 0.312, 0.6619], ["H", "2i", 0.4042, 0.6205, 0.9892], ["H", "2i", 0.404, 0.6064, 0.7133], ["H", "2i", 0.5223, 0.0424, 0.2244], ["O", "2i", 0.1418, 0.6508, 0.3883], ["O", "2i", 0.2694, 0.2691, 0.6516], ["O", "2i", 0.4167, 0.606, 0.277], ["N", "2i", 0.0155, 0.2503, 0.911], ["N", "2i", 0.2765, 0.6788, 0.6915]], "relaxed_in": "r²SCAN+rVV10", "before_relaxation": {"source": "a measured one from the Crystallography Open Database", "space_group": "P-1", "cell": {"a": 7.505, "b": 7.602, "c": 8.662, "alpha": 67.2, "beta": 85.36, "gamma": 83.52}, "sites": [["C", "2i", 0.0055, 0.2293, 0.1985], ["C", "2i", 0.0981, 0.2073, 0.0581], ["C", "2i", 0.102, 0.1843, 0.3447], ["C", "2i", 0.1653, 0.6852, 0.0993], ["C", "2i", 0.1814, 0.701, 0.8143], ["C", "2i", 0.2489, 0.6421, 0.2664], ["C", "2i", 0.2624, 0.6629, 0.966], ["C", "2i", 0.2789, 0.1175, 0.3495], ["C", "2i", 0.2807, 0.1393, 0.0652], ["C", "2i", 0.3685, 0.0937, 0.2101], ["H", "2i", 0.036, 0.206, 0.448], ["H", "2i", 0.078, 0.246, 0.824], ["H", "2i", 0.227, 0.366, 0.567], ["H", "2i", 0.229, 0.686, 0.586], ["H", "2i", 0.342, 0.093, 0.452], ["H", "2i", 0.344, 0.124, 0.968], ["H", "2i", 0.378, 0.308, 0.653], ["H", "2i", 0.389, 0.617, 0.975], ["H", "2i", 0.393, 0.616, 0.7], ["H", "2i", 0.489, 0.038, 0.222], ["O", "2i", 0.1438, 0.6521, 0.3814], ["O", "2i", 0.2787, 0.2704, 0.6501], ["O", "2i", 0.4142, 0.5996, 0.2709], ["N", "2i", 0.0097, 0.2535, 0.9124], ["N", "2i", 0.2763, 0.6743, 0.6869]]}}, "measured": ["Measured at 296 K: a = 7.505 Å, b = 7.602 Å, c = 8.662 Å, α = 67.20°, β = 85.36° and γ = 83.52° (Burd et al., Acta Crystallographica C, 1997; COD 2006116). The relaxed volume is 7.1% smaller. In the measured cell, the relaxed fractional coordinates put every atom but H within 0.11 Å of its measured place, and every H within 0.26 Å. A measured place of H is often rough, above all where it was found with X-rays, which hardly see H and put it too near the atom that it is bonded to."], "notes_on_the_results": {"notes": ["DFT reaches this structure both by itself and after a learned potential has taken the relaxation's first steps. No distortion of lower symmetry was looked for, except any that an order of spins or orbitals brings, so the crystal may be unstable against one.", "Its volume ends 7% smaller than in the measured structure from which it began. The calculation leaves out thermal and zero-point expansion.", "The strongest bonds, judged by their lengths, form separate C₁₀H₈O₂N₂ and H₂O groups, and the shortest contact between those is H–O at 1.80 Å. Between atoms other than H it is O–O at 2.79 Å.", "No moments survive from a start with parallel spins.", "The band gap is indirect, from the zone-boundary point k = (0, 0.5, 0.5) to the zone-boundary point k = (0, 0, 0.5). The least direct gap lies at a point near k = (0, 0.11, 0.36). Here k is in the reciprocal axes of the conventional cell."]}, "run_times": {"relaxation_and_ground_state": ["The learned potential PET-MAD, first guess at the structure, which DFT may not use (50 atoms): 29 s on 4 vCPUs (Intel Xeon).", "r²SCAN+rVV10 single point, 2 runs (50 atoms, 3×3×3 k-mesh, spin-polarised): 11 to 12 s each on 16 vCPUs (AMD EPYC).", "r²SCAN+rVV10 relaxation, 5 runs (50 atoms): from 10 s (18 k-points, 6 steps) to 29 s (3×3×3 k-mesh, 12 steps) on 16 vCPUs (AMD EPYC), summing to 89 s.", "r²SCAN+rVV10 single point with band energies, 2 runs (50 atoms, 24 k-points): 13 s (bands at 29 k-points) and 21 s (bands at 105 k-points) on 16 vCPUs (AMD EPYC).", "Together these used 41 vCPU-minutes."]}}